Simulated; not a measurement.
{"formula": "Rb2ScPaS4", "space_group": "P2/m", "property": "magnetic ground state among collinear orders", "method": {"name": "r²SCAN+rVV10", "program": "dft", "known_error": "On compounds of Ce, Yb and the actinides in our tests, it told rightly whether a magnet has a net moment or is an antiferromagnet in 29 of 41, and gave moments to 30 of 43 that have no magnetic order. Its competing phases and elements may have used any of our builds. Put on one zero, their energies agreed within 0.13 meV per atom in nine of ten, but about one magnetic run in fifty ended in another state."}, "notes": ["The moments are spins alone, and a site's is that within a sphere whose radius is about 0.4 of its atom's shortest bond.", "The values with spin–orbit coupling rest on a further run, with no atom moved and the spins started along c. All the others leave it out.", "Few compounds of Pa have been made, so a missing competing phase is likelier than usual.", "A partly filled 5f shell has several states in r²SCAN, and a calculation can end in one that is up to 0.1 eV per atom above the lowest, with another gap and another ranking of the magnetic orders.", "The moments on protactinium are the spins alone, without the orbital moment, which opposes the spin and is usually as large or larger. The real moments on protactinium, and their order, may be quite different, or they may vanish.", "r²SCAN puts the filled 5f levels of protactinium too high and the empty ones too low, which can close a gap.", "r²SCAN+rVV10 can give a metal moments that are too large, or that the real one lacks, and can choose the wrong order."], "caution": "Some of these results are doubtful; see the notes after them.", "structure": {"cell": {"a": 6.854, "b": 3.911, "c": 7.98, "beta": 106.12}, "sites": [["Rb", "1a", 0, 0, 0], ["Rb", "1e", 0.5, 0.5, 0], ["Sc", "1f", 0, 0.5, 0.5], ["Pa", "1g", 0.5, 0, 0.5], ["S", "2m", 0.2192, 0, 0.6884], ["S", "2n", 0.2541, 0.5, 0.3028]], "relaxed_in": "r²SCAN+rVV10", "starting_structure": "a calculated one from the Alexandria database"}, "values": {"magnetic_order": "antiferromagnetic", "kind_of_order_is_decided_in_this_method": true, "net_moment_μB_per_formula_unit": 0.0, "site_moments_μB": {"Sc": [0.18, -0.18], "Pa": [1.06, -1.06]}, "with_spin_orbit": {"sizes_of_spin_moments_μB": {"Sc": 0.2, "Pa": 0.96}}, "without_it_on_the_same_k_points": {"sizes_of_spin_moments_μB": {"Sc": 0.18, "Pa": 1.05}}, "list_of_orders": [{"order": "the ground state's order (spins opposed in none of the Pa–Pa pairs at 3.91 Å, none at 6.85 Å and all at 7.98 Å)", "energy_meV_per_magnetic_atom": -6.6}, {"order": "parallel spins", "energy_meV_per_magnetic_atom": 0}, {"order": "spins opposed in none of the Pa–Pa pairs at 3.91 Å, half at 6.85 Å and half at 7.98 Å", "energy_meV_per_magnetic_atom": 7.3}, {"order": "spins opposed in none of the Pa–Pa pairs at 3.91 Å, all at 6.85 Å and all at 7.98 Å", "energy_meV_per_magnetic_atom": 18.7}, {"order": "spins opposed in all of the Pa–Pa pairs at 3.91 Å, all at 6.85 Å and all at 7.98 Å", "energy_meV_per_magnetic_atom": 112}]}, "ground_state": {"method": "r²SCAN+rVV10", "program": "dft", "energy_above_hull_meV_per_atom": 43}, "notes_on_the_results": {"notes": ["By their coarse meshes of k-points, the list's energies can be several meV off.", "Spins are parallel out to 7.89 Å, and opposed in all of the Pa–Pa pairs at 7.98 Å and in all at 8.89 Å. The spins form alternating (001) layers, 7.7 Å apart.", "This is the lowest state found from ten collinear starts. The list's distances and energies, per Pa, are from rougher runs with fewer k-points, on the structure relaxed from parallel spins. With the full k-points, and relaxed only where that promised a gain, this state lies 6.8 meV per Pa below parallel spins. Relaxing this order promised next to no gain, so its structure is the one to which the parallel start relaxed. The list leaves out further states, from +22 up."]}}